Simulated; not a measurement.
{"formula": "Ga3O3N", "space_group": "P1", "property": "orbital make-up of the electronic states", "method": {"name": "r²SCAN, with Löwdin's projections of the states", "program": "our DFT code", "known_error": "In our tests on 61 crystals, our DFT code and VASP agreed within 0.05 eV on a centre and 1 point on a share nine times in ten, but another choice of orbitals often changes a share by 10 to 60% of itself, and typically moves a centre by 0.1 eV, or by 0.3 for an early metal's d and 0.7 for a metal's p."}, "notes": ["Our DFT code projects the states on free atoms' orbitals, made orthogonal by Löwdin's method, and our own script averages over energy, so counts and shares are approximate.", "A shell's centre is the mean energy of the middle 80% of its filled states, over all its element's atoms, and its marks are the means around their 10% and 90% points. Its count includes its share of the bonds, so a formally empty shell has one too.", "What a shell has below the lowest energy that is counted, as in the 2s bands of N, O and F, is left out, so its count can be short.", "Energies are from the valence-band top, and states are counted down to −12 eV, or −17 for Ga 4s. A shell may have gaps between its marks, so its centre is a mean and needn't be a level. Weight in a distant band can pull a mark far out, and the centre too.", "The shares of the highest filled and the lowest empty state are means over any states that are degenerate with them. Those within 0.3 eV can differ, since a flatter band nearby can outweigh that state.", "The rest of the states lies in shells that aren't named, such as most elements' outer s, or in no orbital, as between the atoms.", "The remaining notes are on the crystal's structure and ground state.", "The gap in r²SCAN is typically 20 to 30% too narrow, by our tests."], "caution": "The crystal's structure or ground state is in some doubt; see the notes after the results.", "values": {"filled_shells": {"Ga 4s": {"electrons_per_atom": 0.6, "centre_eV": -7.02, "lower_mark_eV": -12.7, "upper_mark_eV": -3.6}, "Ga 4p": {"electrons_per_atom": 0.8, "centre_eV": -4.3, "lower_mark_eV": -6.9, "upper_mark_eV": -1.6}, "O 2p": {"electrons_per_atom": 4.9, "centre_eV": -4.06, "lower_mark_eV": -6.9, "upper_mark_eV": -2.1}, "N 2p": {"electrons_per_atom": 4.4, "centre_eV": -1.96, "lower_mark_eV": -5.4, "upper_mark_eV": -0.2}}, "shares_within_0.3_eV_of_the_valence_band_top_percent": {"N 2p": 81, "O 2p": 8, "Ga 4p": 6, "Ga 4s": 1, "the rest": 4}, "shares_within_0.3_eV_of_the_conduction_band_bottom_percent": {"Ga 4s": 58, "Ga 4p": 6, "O 2p": 4, "N 2p": 2, "the rest": 30}, "shares_of_the_highest_filled_state_percent": {"N 2p": 80, "O 2p": 10, "Ga 4p": 5, "Ga 4s": 1, "the rest": 4}, "shares_of_the_lowest_empty_state_percent": {"Ga 4s": 64, "Ga 4p": 2, "O 2p": 1, "N 2p": 1, "the rest": 31}}, "structure": {"cell": {"a": 6.086, "b": 8.268, "c": 8.33, "alpha": 60.58, "beta": 89.37, "gamma": 89.23}, "sites": [["Ga", "1a", 0, 0, 0], ["Ga", "1a", 0.0007, 0.3965, 0.9453], ["Ga", "1a", 0.006, 0.3357, 0.5935], ["Ga", "1a", 0.2069, 0.1692, 0.3393], ["Ga", "1a", 0.2132, 0.7488, 0.4132], ["Ga", "1a", 0.2177, 0.8167, 0.7653], ["Ga", "1a", 0.5166, 0.4741, 0.014], ["Ga", "1a", 0.5167, 0.8295, 0.0805], ["Ga", "1a", 0.5187, 0.4128, 0.4288], ["Ga", "1a", 0.7122, 0.6528, 0.5982], ["Ga", "1a", 0.7166, 0.0004, 0.6754], ["Ga", "1a", 0.7242, 0.0773, 0.2539], ["O", "1a", 0.0876, 0.2446, 0.8383], ["O", "1a", 0.2201, 0.908, 0.5117], ["O", "1a", 0.2359, 0.8672, 0.1587], ["O", "1a", 0.2419, 0.5614, 0.892], ["O", "1a", 0.2455, 0.2926, 0.4758], ["O", "1a", 0.4704, 0.6069, 0.4878], ["O", "1a", 0.4711, 0.8939, 0.8303], ["O", "1a", 0.4717, 0.2292, 0.2072], ["O", "1a", 0.5277, 0.5728, 0.1744], ["O", "1a", 0.7101, 0.9081, 0.5112], ["O", "1a", 0.9759, 0.5947, 0.5077], ["O", "1a", 0.9768, 0.9146, 0.8228], ["N", "1a", 0.7372, 0.9465, 0.1254], ["N", "1a", 0.7401, 0.2538, 0.5609], ["N", "1a", 0.74, 0.5252, 0.8482], ["N", "1a", 0.9729, 0.2228, 0.1914]], "relaxed_in": "r²SCAN", "starting_structure": "a calculated one from the Alexandria database"}, "ground_state": {"method": "r²SCAN", "program": "our DFT code", "energy_above_hull_meV_per_atom": 82, "magnetic_order": "none"}, "notes_on_the_results": {"notes": ["The remaining notes are on the crystal's structure and ground state.", "Another structure of this formula, one from the Materials Project in space group R-3m, lies 33 meV per atom below the crystal."]}, "run_times": {"this_property": ["Our DFT code, r²SCAN single point with density of states (28 atoms, 4×4×4 k-mesh, 576-point k-mesh for the density of states): 6.4 min on 16 vCPUs (Intel Xeon)."]}}